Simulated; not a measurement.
{"formula": "Zn3As2", "space_group": "P4_2/nmc", "property": "relaxed structure and ground state", "method": {"name": "r²SCANh", "program": "dft", "in_general": "The crystal is relaxed with density functional theory in a plane-wave PAW code, using r²SCANh, a hybrid of r²SCAN with a tenth of exact exchange, with spin. DFT starts from a learned potential's guess (PET-MAD or PET-OMat) where that lies near the starting structure, and from the starting structure too where the guess goes far. A few collinear magnetic orders are tried wherever a moment survives, and the relaxation keeps the starting symmetry unless such an order lowers it. All this is at 0 K, for perfectly ordered crystals, without zero-point energy, spin–orbit coupling, a Hubbard U or long-range dispersion forces. Here r²SCAN relaxes each crystal first and searches its magnetic orders. r²SCANh then relaxes it again on a coarser k-mesh, and its energy is corrected to the usual mesh by the change that r²SCAN shows between the two. That leaves an error of about 2 meV per atom in an insulator, and up to 20 in a metal. Where both functionals give a crystal no moments and a gap of over 0.15 eV, and r²SCAN shows that the coarser mesh displaces its structure, that is corrected in the same way."}, "structure": {"origin_choice": 2, "cell": {"a": 8.325, "c": 11.709}, "sites": [["Zn", "8g", 0.25, 0.0304, 0.1359], ["Zn", "8g", 0.25, 0.503, 0.3952], ["Zn", "8g", 0.25, 0.5288, 0.8604], ["As", "4c", 0.75, 0.25, 0.0022], ["As", "4d", 0.25, 0.25, 0.4957], ["As", "8f", 0.0022, 0.9978, 0.25]], "relaxed_in": "r²SCANh", "starting_structure": "a calculated one from the Materials Project", "before_relaxation": {"space_group": "P4_2/nmc", "origin_choice": 2, "cell": {"a": 8.327, "c": 11.736}, "sites": [["Zn", "8g", 0.25, 0.0304, 0.1362], ["Zn", "8g", 0.25, 0.5032, 0.3962], ["Zn", "8g", 0.25, 0.528, 0.8601], ["As", "4c", 0.75, 0.25, 0.0033], ["As", "4d", 0.25, 0.25, 0.4963], ["As", "8f", 0.0023, 0.9977, 0.25]]}}, "values": {"volume_Å3_per_atom": 20.29, "density_g_per_cm3": 5.66, "formation_energy_eV_per_atom": -0.254, "band_gap_eV": 0.7, "least_direct_gap_eV": 0.7, "magnetic_order": "none"}, "notes_on_the_results": {"notes": ["Relaxed Zn₃As₂: space group P4_2/nmc, 40 atoms in the primitive cell, 20.29 Å³ per atom, 5.66 g/cm³", "Neighbours: Zn1 has 4 As (1 at 2.46, 2 at 2.47 and 1 at 2.84 Å) and 3 Zn (1 at 3.05 and 2 at 3.13 Å) [ZnAs₄ tetrahedron, uneven bonds, angles 103 to 116°]. Zn2 has 4 As (2 at 2.41 and 2 at 2.67 Å) and 5 Zn (1 at 3.05, 2 at 3.13 and 2 at 3.16 Å) [ZnAs₄ tetrahedron, uneven bonds, angles 101 to 119°]. Zn3 has 4 As (1 at 2.45, 2 at 2.48 and 1 at 2.81 Å) and 2 Zn at 3.16 Å [ZnAs₄ tetrahedron, uneven bonds, angles 102 to 116°]. As1 has 6 Zn (2 at 2.41, 2 at 2.45 and 2 at 2.84 Å). As2 has 6 Zn (2 at 2.41, 2 at 2.46 and 2 at 2.81 Å). As3 has 6 Zn (2 at 2.47, 2 at 2.48 and 2 at 2.67 Å).", "Formation energy: −0.254 eV per atom, from hcp Zn (space group P6_3/mmc) and grey As (space group R-3m).", "Magnetism: no moments.", "r²SCAN had relaxed the crystal to 20.29 Å³ per atom.", "Band gap (r²SCANh): 0.70 eV, direct, at Γ. On this structure r²SCAN's gap is 0.22 eV, and direct."]}, "run_times": {"this_calculation": ["The learned potential PET-MAD, first guess at the structure, which DFT may not use (40 atoms): 9 s on 4 vCPUs (AMD EPYC).", "r²SCAN single point, 4 runs (40 atoms): from 18 s (3×3×3 k-mesh, spin-polarised, light settings) to 39 s (18 k-points, spin-polarised) on 16 vCPUs (AMD EPYC), summing to 1.7 min.", "r²SCAN single point, 2 runs (40 atoms): 29 s (3×3×3 k-mesh, light settings) and 37 s (18 k-points) on 4 vCPUs (AMD EPYC).", "r²SCAN relaxation (40 atoms, 36 k-points, 4 steps): 53 s on 16 vCPUs (AMD EPYC).", "r²SCANh relaxation (40 atoms, 18 k-points, 3 steps): 8.5 min on 32 vCPUs (AMD EPYC).", "r²SCAN single point with band energies, 4 runs (40 atoms, 36 k-points): from 15 s (bands at 1 k-point) to 53 s (bands at 42 k-points) on 16 vCPUs (AMD EPYC), summing to 1.9 min.", "r²SCANh single point (40 atoms, 8 k-points): 2.4 min on 32 vCPUs (AMD EPYC).", "r²SCANh single point with band energies (40 atoms, 8 k-points, bands at 3 k-points): 3.5 min on 32 vCPUs (AMD EPYC).", "Together these used 9.0 vCPU-hours."]}}